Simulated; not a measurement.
{"formula": "Ti2FeCo3", "space_group": "P-3m1", "property": "optical response and colour of a metal", "method": {"name": "r²SCAN", "program": "dft", "known_error": "In our tests on 21 metals, its reflectance near 633 nm missed the measured one by 4 percentage points in the median, but by 19 to 28 in copper, TiN and AuAl₂, and in an earlier test by 38 in VN."}, "notes": ["The spectrum is that of independent particles, without local fields or spin–orbit coupling. The free electrons' damping isn't calculated, but taken as 0.1 eV. The transitions between bands are smeared by 0.1 eV, and their lifetimes, which would smooth peaks and dips, are left out.", "A reflectance is a flat surface's at normal incidence, and the colour is that of its mirror reflection in daylight. They and ε are means over polarisations. The film is free-standing and has that mean ε, and the sunlight is AM1.5G. The sphere is far smaller than the wavelength, and a value for a range is a mean over photon energy.", "These are the figures of the magnetic order that is given, and can change much with that order. The plasma energy and colour can be far off if the moments are false.", "The lowest plasmon is taken as the first energy at which ε₁ rises through zero with an ε₂ under 2, or under 5 if that zero is sharp. The strongest peak of energy loss can lie far higher. Over 8 eV ε₁ often grazes zero, so the plasmon can be many eV wide, and another zero could have counted. Its energy hasn't been tested against measurement.", "The remaining notes are on the crystal's structure and ground state.", "r²SCAN puts the magnetic metals Cr, Fe and Co too low in energy beside many of their compounds, so one that has been made can seem unstable, most of all where that element is among its competing phases.", "r²SCAN can give a metal moments that are too large, or that the real one lacks, and can choose the wrong order."], "values": {"unscreened_plasma_energy_of_free_electrons_eV": 3.61, "least_unscreened_plasma_energy_over_polarisations_eV": 3.27, "polarisation_of_plasmon_and_onset": "along c", "lowest_plasmon_eV": 15.59, "interband_onset_eV": null, "reflectance_percent": {"450 nm": 52, "550 nm": 52, "633 nm": 54, "650 nm": 54}, "permittivity_at_633_nm": {"ε1": 12, "ε2": 27}, "interband_ε2": {"0.5 eV": 55, "0.75 eV": 29, "1 eV": 16, "1.25 eV": 13, "1.5 eV": 18, "2 eV": 26, "3 eV": 27, "5 eV": 8.1}, "colour_CIELAB": {"L*": 78, "a*": 1, "b*": 0, "C*": 1}, "sunlight_absorbed_by_an_opaque_piece_percent": 47, "daylight_through_a_10_nm_film_percent": 17, "width_of_hyperbolic_range_eV": 0.0, "absorption_of_a_small_sphere_in_water_um2_per_um3": {"400 to 700 nm": 8.5, "700 to 1350 nm": 4.4}, "mean_interband_ε2_from_800_to_2500_nm": 23}, "structure": {"cell": {"a": 4.156, "c": 5.078}, "sites": [["Ti", "2d", "1/3", "2/3", 0.3238], ["Fe", "1a", 0, 0, 0], ["Co", "1b", 0, 0, 0.5], ["Co", "2d", "1/3", "2/3", 0.8323]], "relaxed_in": "r²SCAN", "starting_structure": "a calculated one from the Alexandria database"}, "ground_state": {"method": "r²SCAN", "program": "dft", "energy_above_hull_meV_per_atom": 20, "magnetic_order": "ferromagnetic"}, "notes_on_the_results": {"notes": ["The free electrons' plasma energy is 3.61 eV (3.3 across c and 4.2 along c). The plasmon is given for light polarised along c, where the crystal conducts best. That polarisation's ε₁ first rises through zero at 1.06 eV, but with an ε₂ of 20 that is too damped to count as a plasmon. The lowest zero that is sharp, or has little loss, is the plasmon at 15.59 eV.", "Up to 8 eV, the mean ε₂ of the transitions between bands has a local peak of 27 at 1.9 eV. For light polarised along c, the ε₂ of the transitions between bands is already over 1 at 0.3 eV, the lowest energy that is looked at, so no onset is given. A clear window, in which it stays under 1 just above the plasmon, is looked for only where the plasmon lies under 5 eV.", "Between 0.5 and 5 eV, a small sphere of it in water absorbs with its most prominent peak at 1.03 eV, where its cross-section for each volume is 6.4 μm² per μm³ and ε is 2.3 + 13i for the polarisation that absorbs most. By 5 eV that cross-section has risen further, to 52. The sphere's plasmon needs ε₁ near −3.5 and a small ε₂.", "From 3.20 eV to 3.34 eV, ε₁ is negative for one polarisation and positive for another, and that is the widest of several such stretches. But to count as hyperbolic it has to be larger in size than ε₂ in both, and no such range is 0.05 eV wide. Within that stretch it comes nearest at 3.27 eV, where ε is −0.46 + 25i across c and 0.51 + 23i along c."]}, "run_times": {"this_property": ["r²SCAN single point with independent-particle optics (6 atoms, 1,152 k-points, 105 bands, k·p interpolation between the k-points, spin-polarised): 4.0 min on 4 vCPUs (Intel Xeon)."]}}